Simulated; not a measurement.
{"material": "amorphous SiO₂/largely crystalline HfO₂ with an oxide layer of 75% Sc and 25% Ta", "family": "dipole layers between amorphous silica and largely crystalline hafnia", "design": {"dopant": "Ta", "codopant": "Sc", "share": 75}, "added_cations_1e14_per_cm2": {"Sc": 5.44, "Ta": 1.81}, "method": "Learned potentials made this structure. NEP89 quenched the two films, and PET-MAD relaxed them, and then, with every mass set to 25 u, melted the middle of the stack at 5000 K, held it at 3200 K for 4.5 ps, cooled it to 1400 K in 9 ps and then to 100 K, and relaxed it. r²SCAN at 500 eV (PAW, Γ point, dipole correction) then relaxed it for up to 12 steps, towards 0.12 eV/Å. Atoms tagged 0 stayed where the potentials put them, and those tagged 2 moved as one body. The undoped stacks' and crystalline oxides' values were calculated beforehand in the DFT code, with the same PAW files. A threshold shift is the vacuum step of a blank, which is the same stack with a layer of HfO₂, less this stack's.", "check_against_measurements": "This method missed its check: for six elements, differences between mean shifts were 0.32 V off, where 0.25 was allowed and predicting no change gives 0.44. That supports a large change's direction, and not its size. The other quantities are unchecked. Measured with Sc alone, in other stacks: −0.05 V for a whole film of its oxide, with fixed charge taken out (Adachi et al., ECS Transactions 11(4), 157, 2007).", "limits": "There is no silicon channel, gate metal or fixed charge, and the layer was put at the interface by hand. The potentials have no explicit long-range electrostatics. PET-MAD's energies favour large dipoles more than r²SCAN's do, so it probably exaggerates differences between layers. The slab's free faces can set its gap. The melt's height is fixed by an assumed volume for each oxide, which the added thickness mostly repeats.", "note": "This is one small glass. Its step scatters from glass to glass by 0.6 to 1.2 V, depending on the layer, so only the mean of many is a prediction. A state's shares are as the DFT code divides it among the atoms, and another division would give other shares.", "zero_of_the_shifts": "The blank only adds HfO₂ to HfO₂, which should shift nothing, yet its vacuum step lies 0.26 ± 0.05 V from that of the stack with no layer, for an unknown cause. So the zero of these shifts is unsure by about that much, and those from the blank were mostly more negative than the measured ones. This layer's mean shift is negative from the blank and positive from the stack with no layer, so the calculation doesn't show which way it moves a threshold.", "threshold_shift_of_all_cells_V": {"mean": -0.131, "standard_error": 0.081, "cells": 126, "mean_from_the_stack_with_no_layer": 0.129}, "r2SCAN": {"vacuum_step_hafnia_less_silica_eV": -0.731, "slab_gap_eV": 3.789, "highest_filled_state_shares": {"O": 0.95, "Si": 0.0, "Hf": 0.04, "Ta": 0.0, "Sc": 0.0}, "lowest_empty_state_shares": {"O": 0.34, "Si": 0.0, "Hf": 0.15, "Ta": 0.41, "Sc": 0.08}, "threshold_shift_V": -0.564, "largest_force_left_eV_per_angstrom": 0.112, "dopants": {"Sc": {"effective_coordination_number": 4.79, "oxygen_bond_angstrom": 2.054, "share_of_its_oxygens_on_Si": 0.37, "share_of_its_oxygens_on_Hf": 0.7}, "Ta": {"effective_coordination_number": 4.95, "oxygen_bond_angstrom": 1.931, "share_of_its_oxygens_on_Si": 0.18, "share_of_its_oxygens_on_Hf": 0.91}}, "Si_O_Si_bridges": 40, "oxygens_on_one_Si": 16, "O_O_bonds": 0}, "structure_from_the_learned_potentials": {"cell_angstrom": [10.5, 10.5, 29.0], "elements": "O O Si O O O O Si O O O Si O O O Si O Si Si O O O O O O O Si O Si Si O O O Si O O Si O Si O Si O O O O Si O O Si O Si O O O O Si O O Si O O Si Si O O Si Si O Si Si O O O O Hf O O O O O O O O O Hf Hf O Hf Hf O O Hf O Hf O O O Hf O Hf Hf O O O O O O Hf Hf O O O Hf Hf O O Hf O Hf O O Hf O O O Hf O O O O Hf Hf O Hf O O O Hf O O O O Hf Hf Ta Sc O Sc Sc O Ta O O O O O O O O O O O O Sc Sc Sc", "tags": "1000100110000110010010110010011010101111100110011111001110000100111100112212111222122212111221121121212122212211121212112222122111122211211121211111111111111111111111", "positions_angstrom": [[6.404, 9.382, 9.871], [10.329, 9.98, 5.51], [3.38, 1.358, 6.213], [6.757, 5.049, 8.407], [0.443, 9.161, 10.144], [6.169, 8.656, 5.71], [4.841, 9.188, 7.892], [0.597, 9.239, 11.798], [8.036, 1.355, 14.599], [3.032, 5.545, 5.285], [8.821, 7.913, 5.586], [7.364, 7.682, 6.253], [7.902, 3.769, 6.438], [8.014, 7.572, 10.488], [2.257, 2.053, 14.565], [0.332, 0.782, 6.328], [10.494, 8.426, 7.618], [4.686, 1.994, 8.864], [10.331, 9.633, 8.707], [9.469, 2.91, 8.434], [9.181, 4.121, 10.69], [4.723, 3.605, 9.034], [4.795, 6.113, 9.773], [6.028, 1.172, 8.339], [10.488, 4.592, 6.73], [1.016, 7.548, 5.319], [10.311, 3.454, 9.741], [3.54, 8.05, 5.947], [9.413, 3.357, 6.873], [4.383, 6.855, 11.158], [4.899, 1.551, 14.936], [0.295, 0.471, 7.932], [0.661, 3.109, 16.451], [10.304, 8.426, 5.988], [3.444, 5.754, 11.96], [1.853, 0.997, 5.893], [1.95, 2.127, 16.183], [3.571, 1.578, 12.499], [3.418, 5.211, 13.51], [7.733, 3.236, 12.733], [3.828, 2.213, 13.956], [9.912, 2.078, 6.006], [6.963, 6.157, 5.95], [6.487, 4.352, 10.867], [0.816, 4.639, 9.197], [3.625, 4.202, 6.051], [1.872, 6.428, 7.45], [7.518, 8.342, 13.133], [7.697, 8.584, 9.271], [4.431, 0.668, 9.982], [5.69, 4.802, 9.559], [1.791, 2.316, 19.149], [3.558, 1.579, 7.82], [3.666, 2.724, 5.361], [1.774, 10.398, 11.887], [5.43, 10.248, 8.961], [9.83, 9.744, 12.642], [4.324, 0.111, 5.746], [2.386, 6.914, 5.967], [5.187, 4.408, 6.418], [7.48, 7.823, 7.853], [7.426, 7.235, 11.97], [4.714, 9.126, 6.291], [2.556, 3.998, 7.274], [1.306, 7.962, 12.551], [7.92, 4.387, 11.626], [8.735, 2.604, 13.809], [4.14, 3.799, 13.73], [6.7, 4.818, 6.795], [1.29, 4.928, 7.686], [8.127, 5.827, 12.341], [8.745, 9.772, 9.02], [6.436, 5.951, 23.651], [1.186, 8.705, 21.89], [3.369, 3.69, 18.589], [1.178, 5.977, 21.699], [1.443, 5.042, 17.957], [2.856, 7.359, 19.54], [4.259, 8.962, 13.486], [4.69, 8.707, 21.879], [4.688, 0.732, 21.694], [6.436, 0.701, 23.646], [8.111, 9.182, 18.091], [2.934, 5.952, 23.645], [9.939, 9.825, 22.188], [8.184, 1.988, 23.283], [4.885, 7.968, 16.199], [8.185, 7.237, 23.28], [1.172, 0.329, 19.224], [1.901, 5.168, 14.135], [8.852, 3.656, 15.107], [4.686, 1.99, 23.277], [4.685, 3.455, 21.888], [5.443, 1.943, 16.826], [5.714, 7.88, 18.988], [9.936, 8.39, 23.715], [1.591, 7.332, 15.852], [8.27, 0.227, 19.319], [6.434, 8.392, 23.702], [4.666, 6.403, 19.589], [4.686, 7.242, 23.272], [4.849, 2.384, 18.811], [6.434, 3.142, 23.712], [8.765, 3.948, 17.856], [1.182, 3.452, 21.887], [9.933, 5.948, 23.651], [8.192, 8.702, 21.89], [1.022, 5.435, 15.953], [9.931, 4.572, 22.181], [9.932, 3.14, 23.708], [2.826, 4.815, 20.148], [1.797, 0.733, 17.028], [8.285, 5.437, 19.404], [2.932, 4.573, 22.181], [9.986, 10.026, 20.095], [2.939, 8.391, 23.702], [5.776, 7.847, 14.45], [9.939, 0.699, 23.66], [2.534, 7.923, 14.111], [7.667, 6.344, 17.641], [2.933, 3.141, 23.708], [2.939, 9.824, 22.177], [8.191, 0.726, 21.703], [4.687, 5.977, 21.695], [10.03, 4.54, 20.092], [1.184, 1.988, 23.28], [2.94, 0.7, 23.644], [6.576, 3.598, 16.416], [10.024, 0.586, 15.813], [6.457, 10.292, 20.03], [8.841, 2.066, 16.578], [6.436, 4.573, 22.182], [8.182, 3.448, 21.888], [1.183, 7.239, 23.279], [3.326, 2.865, 16.694], [6.45, 5.042, 20.036], [8.183, 5.976, 21.699], [1.296, 6.284, 19.656], [6.878, 6.12, 14.96], [2.88, 10.171, 19.964], [1.181, 0.73, 21.699], [9.872, 6.88, 19.129], [6.442, 9.824, 22.177], [6.062, 8.965, 17.371], [7.766, 5.068, 16.147], [8.602, 9.772, 14.291], [0.706, 2.414, 10.569], [9.309, 7.738, 17.412], [4.657, 0.524, 19.612], [10.189, 2.316, 13.251], [0.748, 9.664, 16.115], [0.65, 9.137, 17.926], [7.321, 1.233, 17.549], [9.775, 1.505, 18.441], [4.932, 0.084, 17.585], [9.752, 8.613, 15.556], [4.074, 6.462, 14.298], [2.036, 9.712, 14.772], [9.655, 5.933, 16.097], [6.989, 9.177, 15.481], [4.427, 5.221, 18.048], [5.79, 6.98, 12.042], [3.795, 8.307, 10.884], [1.307, 1.804, 12.318], [0.167, 3.374, 18.617], [3.752, 10.068, 11.842]]}, "structure_after_r2SCAN": {"cell_angstrom": [10.5, 10.5, 29.0], "elements": "O O Si O O O O Si O O O Si O O O Si O Si Si O O O O O O O Si O Si Si O O O Si O O Si O Si O Si O O O O Si O O Si O Si O O O O Si O O Si O O Si Si O O Si Si O Si Si O O O O Hf O O O O O O O O O Hf Hf O Hf Hf O O Hf O Hf O O O Hf O Hf Hf O O O O O O Hf Hf O O O Hf Hf O O Hf O Hf O O Hf O O O Hf O O O O Hf Hf O Hf O O O Hf O O O O Hf Hf Ta Sc O Sc Sc O Ta O O O O O O O O O O O O Sc Sc Sc", "tags": "1000100110000110010010110010011010101111100110011111001110000100111100112212111222122212111221121121212122212211121212112222122111122211211121211111111111111111111111", "positions_angstrom": [[6.434, 9.416, 9.853], [10.329, 9.98, 5.51], [3.38, 1.358, 6.213], [6.757, 5.049, 8.407], [0.436, 9.174, 10.144], [6.169, 8.656, 5.71], [4.841, 9.188, 7.892], [0.628, 9.399, 11.776], [8.008, 1.589, 14.595], [3.032, 5.545, 5.285], [8.821, 7.913, 5.586], [7.364, 7.682, 6.253], [7.902, 3.769, 6.438], [8.062, 7.607, 10.448], [2.244, 2.382, 14.486], [0.332, 0.782, 6.328], [10.494, 8.426, 7.618], [4.712, 2.009, 8.829], [10.331, 9.633, 8.707], [9.469, 2.91, 8.434], [9.09, 4.282, 10.596], [4.723, 3.605, 9.034], [4.752, 6.198, 9.677], [6.031, 1.168, 8.282], [10.488, 4.592, 6.73], [1.016, 7.548, 5.319], [10.248, 3.542, 9.737], [3.54, 8.05, 5.947], [9.413, 3.357, 6.873], [4.369, 7.044, 11.027], [4.882, 1.902, 14.871], [0.295, 0.471, 7.932], [0.66, 3.526, 16.361], [10.304, 8.426, 5.988], [3.39, 6.029, 11.868], [1.853, 0.997, 5.893], [1.952, 2.554, 16.095], [3.546, 1.754, 12.446], [3.379, 5.494, 13.412], [7.694, 3.337, 12.645], [3.81, 2.491, 13.847], [9.912, 2.078, 6.006], [6.963, 6.157, 5.95], [6.404, 4.506, 10.876], [0.795, 4.684, 9.191], [3.625, 4.202, 6.051], [1.872, 6.428, 7.45], [7.525, 8.524, 13.023], [7.714, 8.614, 9.244], [4.478, 0.728, 9.964], [5.638, 4.868, 9.528], [1.76, 2.784, 19.078], [3.558, 1.579, 7.82], [3.666, 2.724, 5.361], [1.764, 10.586, 11.749], [5.438, 10.256, 8.951], [9.872, 9.983, 12.589], [4.324, 0.111, 5.746], [2.386, 6.914, 5.967], [5.187, 4.408, 6.418], [7.48, 7.823, 7.853], [7.416, 7.355, 11.918], [4.714, 9.126, 6.291], [2.556, 3.998, 7.274], [1.382, 8.218, 12.626], [7.859, 4.525, 11.58], [8.699, 2.816, 13.771], [4.093, 4.067, 13.551], [6.7, 4.818, 6.795], [1.29, 4.928, 7.686], [8.077, 5.94, 12.344], [8.747, 9.805, 8.981], [6.409, 6.475, 23.56], [1.159, 9.229, 21.8], [3.327, 4.148, 18.493], [1.151, 6.502, 21.608], [1.407, 5.448, 17.884], [2.807, 7.813, 19.39], [4.294, 9.207, 13.354], [4.663, 9.231, 21.788], [4.662, 1.256, 21.603], [6.41, 1.225, 23.556], [8.049, 9.587, 17.993], [2.907, 6.477, 23.554], [9.912, 10.349, 22.097], [8.157, 2.512, 23.193], [4.731, 8.457, 15.985], [8.158, 7.761, 23.19], [1.143, 0.797, 19.166], [1.889, 5.47, 14.088], [8.818, 3.949, 14.996], [4.659, 2.514, 23.187], [4.658, 3.98, 21.798], [5.402, 2.357, 16.752], [5.654, 8.314, 18.838], [9.909, 8.914, 23.625], [1.599, 7.634, 15.864], [8.225, 0.628, 19.219], [6.407, 8.916, 23.612], [4.611, 6.846, 19.485], [4.659, 7.766, 23.182], [4.797, 2.818, 18.714], [6.407, 3.666, 23.621], [8.751, 4.385, 17.766], [1.155, 3.977, 21.797], [9.906, 6.472, 23.56], [8.165, 9.226, 21.8], [0.972, 5.769, 15.867], [9.904, 5.096, 22.09], [9.906, 3.664, 23.618], [2.82, 5.305, 20.051], [1.838, 1.179, 16.97], [8.255, 5.885, 19.286], [2.906, 5.097, 22.09], [9.958, 10.49, 20.011], [2.912, 8.916, 23.611], [5.77, 8.1, 14.331], [9.912, 1.224, 23.569], [2.604, 8.237, 14.196], [7.619, 6.742, 17.499], [2.906, 3.665, 23.617], [2.912, 10.349, 22.086], [8.164, 1.25, 21.612], [4.66, 6.501, 21.604], [10.008, 5.03, 19.997], [1.157, 2.513, 23.189], [2.913, 1.225, 23.554], [6.6, 3.927, 16.331], [10.067, 1.007, 15.798], [6.43, 10.734, 19.964], [8.817, 2.431, 16.529], [6.409, 5.098, 22.092], [8.155, 3.973, 21.797], [1.156, 7.763, 23.189], [3.313, 3.328, 16.582], [6.421, 5.536, 19.938], [8.156, 6.5, 21.608], [1.252, 6.75, 19.545], [6.815, 6.389, 14.853], [2.853, 10.645, 19.893], [1.154, 1.254, 21.608], [9.827, 7.321, 18.955], [6.416, 10.349, 22.086], [5.98, 9.345, 17.214], [7.77, 5.411, 16.045], [8.599, 10.01, 14.19], [0.61, 2.518, 10.602], [9.212, 8.152, 17.249], [4.636, 0.964, 19.522], [10.158, 2.515, 13.251], [0.788, 10.105, 16.09], [0.67, 9.584, 17.884], [7.293, 1.638, 17.51], [9.755, 1.945, 18.376], [4.923, 0.497, 17.493], [9.825, 9.015, 15.469], [4.093, 6.705, 14.219], [2.108, 10.062, 14.764], [9.606, 6.299, 15.922], [7.064, 9.327, 15.411], [4.405, 5.66, 17.941], [5.778, 7.157, 11.92], [3.835, 8.509, 10.716], [1.255, 1.939, 12.331], [0.135, 3.818, 18.546], [3.724, 10.25, 11.751]]}, "run_times": ["melt and quench of 2 cells with the learned potential PET-MAD, 64 runs (166 atoms): 2,144 to 5,477 s each on 4 vCPUs (AMD EPYC, Intel Xeon).", "r²SCAN relaxation, 127 runs (166 atoms): 121 to 1,001 s each on 16 vCPUs (AMD EPYC, Intel Xeon).", "HSE06 single point, 4 runs (166 atoms): 422 to 528 s each on 16 vCPUs (AMD EPYC)."]}